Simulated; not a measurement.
{"formula": "V2CrNi", "space_group": "P4/mmm", "property": "magnetic ordering temperature, exchange couplings and magnons", "method": {"name": "r²SCAN linear response, with a classical Monte Carlo", "program": "The DFT code and UppASD 6.0.2"}, "notes": ["The spins are turned slightly, with all the electrons free to relax, and the energy is mapped on E = −Σ J e·e over pairs of unit vectors, so a positive J favours parallel spins.", "The Curie–Weiss temperature is much rougher than an ordering temperature, and can have the wrong sign where couplings compete.", "A coupling's neighbours are the number of such pairs that an atom of its first site has, on average.", "The remaining notes are on the crystal's structure and ground state.", "r²SCAN puts the magnetic metals Cr, Fe and Co too low in energy beside many of their compounds, so one that has been made can seem unstable, most of all where that element is among its competing phases.", "r²SCAN can give a metal moments that are too large, or that the real one lacks, and can choose the wrong order."], "caution": "Some of these results are doubtful; see the notes after them.", "values": {"curie_temperature_K": 1020, "mean_field_temperature_K": 1530, "curie_weiss_temperature_K": -2040, "model_keeps_the_order": true, "magnon_bandwidth_meV": 666, "spin_wave_stiffness_meV_Å2": 1430, "exchange_stiffness_pJ_per_m": 19, "mean_spins_with_what_they_induce_μB": {"V": 1.6, "Cr": 1.55}, "chief_couplings": [{"pair": "V–Cr", "distance_Å": 2.51, "neighbours": 4, "spins": "opposed", "J_meV": -83.5}, {"pair": "V–Cr", "distance_Å": 4.87, "neighbours": 8, "spins": "opposed", "J_meV": -2.7}, {"pair": "V–V", "distance_Å": 2.8, "neighbours": 1, "spins": "parallel", "J_meV": -53.6}, {"pair": "V–V", "distance_Å": 2.88, "neighbours": 1, "spins": "parallel", "J_meV": 38.2}, {"pair": "V–V", "distance_Å": 2.95, "neighbours": 4, "spins": "parallel", "J_meV": -13.3}, {"pair": "V–V", "distance_Å": 4.07, "neighbours": 4, "spins": "parallel", "J_meV": -0.34}, {"pair": "Cr–Cr", "distance_Å": 2.95, "neighbours": 4, "spins": "parallel", "J_meV": -20.3}, {"pair": "Cr–Cr", "distance_Å": 4.17, "neighbours": 4, "spins": "parallel", "J_meV": -13.5}]}, "structure": {"cell": {"a": 2.95, "c": 5.684}, "sites": [["V", "2g", 0, 0, 0.2464], ["Cr", "1c", 0.5, 0.5, 0], ["Ni", "1d", 0.5, 0.5, 0.5]], "relaxed_in": "r²SCAN", "starting_structure": "a calculated one from the Alexandria database"}, "ground_state": {"method": "r²SCAN", "program": "dft", "energy_above_hull_meV_per_atom": 81, "magnetic_order": "ferrimagnetic"}, "notes_on_the_results": {"notes": ["In this calculation it is a metal. The moment on Ni (0.61 μB) counts as induced, and not as a spin. Induced moments are by Hirshfeld's partitioning.", "All of one atom's couplings add up to: V +302, Cr +542 meV. In such a sum each counts as positive where it favours this order. The model fades them out between 12 and 24 Å, and each sum is of the faded ones, though the chief couplings are given whole. In the model, parallel spins lie 458 meV per spin above this order, with the structure held.", "In the model this order is stable against every small turn, so no spiral, canting or other order lies lower.", "Couplings that oppose this order cancel 35% of those that favour it. The Monte Carlo's figure is sensitive to errors in that share. In a ferrimagnet the Curie–Weiss temperature describes only the susceptibility far above the transition, and says little about the transition itself.", "The magnons are from linear spin-wave theory without anisotropy. The higher magnons would be broadened by the electrons' spin flips.", "The response is on a k-mesh of 1,728 points, with a smearing of 0.1 eV.", "A metal's distant couplings converge slowly. In our test on 142 metals of up to 16 atoms, by the force theorem, a k-mesh 1.5 times as fine, with the couplings faded out by 36 Å, changed the mean-field temperature by a median 1%. It changed those stiffnesses and magnon speeds that we would give as values by a median 3%, and one in ten by over 14%, and it reversed the order's stability against small turns in 9 of the metals."]}, "run_times": {"this_property": ["r²SCAN single point (4 atoms, 294 k-points, spin-polarised, light settings): 5 s on 4 vCPUs (AMD EPYC).", "r²SCAN single point with exchange couplings (4 atoms, 1,728 k-points, spin-polarised): 11 min on 4 vCPUs (Intel Xeon).", "UppASD, classical Heisenberg Monte Carlo temperature scan with the model's ground state and spin waves (3 spins and 5,290 couplings per cell, supercells of some thousands of spins): 11 min on 4 vCPUs (Intel Xeon).", "Together these used 89 vCPU-minutes."]}}